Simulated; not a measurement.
{"formula": "SrCaAgGa", "space_group": "F-43m", "property": "relaxed structure and formation energy", "method": {"name": "r²SCAN", "program": "dft", "known_error": "On alloys and other crystals with few anions or none in our tests, it missed measured formation enthalpies by 0.05 eV per atom and volumes by 1.5% on average. Its competing phases and elements may have used any of our builds. Put on one zero, their energies agreed within 0.13 meV per atom in nine of ten, but about one magnetic run in fifty ended in another state."}, "notes": ["A learned potential took the relaxation's first steps, and DFT finished it. No distortion of lower symmetry was looked for, except any that an order of spins or orbitals brings, so the crystal may be unstable against one.", "The hull is built from a list of measured and predicted phases of these elements, in the same method. Most of those were relaxed by a learned potential and then loosely by DFT, which in a few left the potential's cell as it was.", "In our tests the cohesive energies of 22 transition metals missed by 0.4 eV per atom on average, and a compound carries its elements' errors in proportion.", "The states at the Fermi level are averaged over about 0.1 eV.", "The formation energy is relative to fcc Sr (ferromagnetic in r²SCAN, unlike the real metal; the moments lower that metal by about 8 meV per Sr atom), fcc Ca, fcc Ag and α-Ga.", "Our list of phases has no other structure of this formula, so none was compared."], "values": {"formation_energy_eV_per_atom": -0.32, "energy_above_hull_meV_per_atom": 92, "cohesive_energy_eV_per_atom": 2.72, "band_gap_eV": 0.0, "states_at_fermi_level_per_eV_per_atom": 0.69, "unenhanced_sommerfeld_coefficient_mJ_per_K2_per_mol_of_atoms": 1.64, "density_g_per_cm3": 4.68, "volume_Å3_per_atom": 27.11, "magnetic_order": "none", "dimensions_of_bonding": 3, "is_polar": false, "nearest_neighbours_Å": {"Ca–Ga": 3.28, "Sr–Ag": 3.28}, "neighbours": {"Sr": "4 Ag at 3.28 Å, 4 Ga at 3.28 Å and 6 Ca at 3.78 Å", "Ca": "4 Ga at 3.28 Å, 4 Ag at 3.28 Å and 6 Sr at 3.78 Å", "Ag": "4 Sr at 3.28 Å and 4 Ca at 3.28 Å", "Ga": "4 Ca at 3.28 Å and 4 Sr at 3.28 Å"}, "shortest_distances_of_other_pairs_Å": {"Ag–Ga": 3.78}, "lowest_mixture_of_other_formulas": [{"formula": "SrAg", "space_group": "Pnma", "share_of_atoms": 0.471, "formation_energy_eV_per_atom": -0.289, "structure_is_from": "the Materials Project"}, {"formula": "Ca8Ga7", "space_group": "P2_13", "share_of_atoms": 0.441, "formation_energy_eV_per_atom": -0.519, "structure_is_by_analogy": true}, {"formula": "SrGa2", "space_group": "P6/mmm", "share_of_atoms": 0.044, "formation_energy_eV_per_atom": -0.602, "structure_is_from": "the Materials Project"}, {"formula": "CaAgGa", "space_group": "Imm2", "share_of_atoms": 0.044, "formation_energy_eV_per_atom": -0.464, "structure_is_by_analogy": true}], "energy_above_that_mixture_meV_per_atom": 92}, "structure": {"cell": {"a": 7.569}, "sites": [["Sr", "4a", 0, 0, 0], ["Ca", "4b", 0.5, 0.5, 0.5], ["Ag", "4c", 0.25, 0.25, 0.25], ["Ga", "4d", 0.75, 0.75, 0.75]], "relaxed_in": "r²SCAN", "before_relaxation": {"source": "a calculated one from the Alexandria database", "space_group": "F-43m", "cell": {"a": 7.615}, "sites": [["Sr", "4a", 0, 0, 0], ["Ca", "4b", 0.5, 0.5, 0.5], ["Ag", "4c", 0.25, 0.25, 0.25], ["Ga", "4d", 0.75, 0.75, 0.75]]}}, "notes_on_the_results": {"notes": ["No lower state came from starting with parallel or opposed spins."]}, "run_times": {"relaxation_and_ground_state": ["The learned potential PET-MAD, first guess at the structure, which DFT may not use (4 atoms): 19 s on 4 vCPUs (Intel Xeon).", "r²SCAN single point, 8 runs: from 3 s (4 atoms, 7×7×7 k-mesh, light settings) to 31 s (8 atoms, 216 k-points, spin-polarised, light settings) on 4 vCPUs (Intel Xeon), summing to 90 s.", "r²SCAN relaxation, 2 runs (4 atoms, 4 steps): 7 s (7×7×7 k-mesh) and 29 s (2,000 k-points) on 4 vCPUs (Intel Xeon).", "r²SCAN single point with band energies (4 atoms, 432 k-points, bands at 72 k-points): 7 s on 4 vCPUs (Intel Xeon).", "Together these used 10 vCPU-minutes."]}}